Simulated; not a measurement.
{"material": "amorphous Zr₀.₈Hf₀.₂O₂ on Ga₂AsSb", "family": "amorphous insulators on silicon, germanium and other cubic channels", "design": {"channel": "Ga2AsSb", "host": "Zr", "guest": "Hf", "share": 0.2, "nitrogen": 0}, "what": "band alignment of amorphous Zr₀.₈Hf₀.₂O₂ and Ga₂AsSb(001), as the mean of 10 stacks", "method": "A stack is periodic, with two abrupt interfaces on Ga₂AsSb(001), and has no native oxide, interlayer, hydrogen or fixed charge. Both of the channel's faces end in Ga. The insulator has just enough extra anions to take the electrons of the faces' cut bonds. The channel is an unstrained, ordered cell of eight atoms, and not a random alloy. The insulator was melted and quenched between the faces by the learned potential PET-MAD, with every mass set to 25 u, under restraints that keep the channel whole, its back bonds free of anions, the anions apart and the film unpolarised. Then r²SCAN relaxed it for up to about eight steps at one k-point, with the channel's inner planes held, and lined up the two sides by the potentials at their atoms. The insulator's edges are medians over 6 cells of the glass alone, which PET-MAD quenched and r²SCAN relaxed. They are from PBE0 with 1/ε∞ of exact exchange, in one snapshot of PET-MAD's zero-point and 300 K vibrations. The channel's edges are HSE06's at r²SCAN's lattice, with the valence edge raised as spin–orbit coupling raises r²SCAN's. The code is our DFT code, but for the channel's lattice and spin–orbit shift and the glass's ε∞, which are VASP's. The optical permittivity is from r²SCAN in VASP.", "check_against_measurements": {"summary": "This method failed its check, against internal photoemission from one group on 12 channels and photoemission from seven groups on silicon. Between channels, a change in the insulator's conduction edge over the channel's valence edge was 0.68 eV off (root mean square), where 0.5 was allowed and predicting no change gives 0.70. A change of insulator was 0.69 eV off for electrons, against 0.64, and 0.87 for holes, against 0.92. Without silica, both were about twice as far off as predicting no change. Against internal photoemission, the conduction edges of insulators other than silica lay 0.5 eV too low on silicon, on average, and 0.5 eV too high on germanium. Barriers for holes were 0.7 eV too high on average, and Al₂O₃'s and HfO₂'s on silicon 0.9 to 2.3 eV too high. Nine of the alloy channels weren't compared, SiGe among them. The channel's gap, which the barrier for electrons subtracts, is unchecked, as are the density, the permittivity and the bonds.", "properties": {}}, "caveats": ["The potential feels no long-range field, and it sets where the ions near the interface end up, and so the interface's dipole. Melting eight pairs again in r²SCAN moved their mean barriers by up to 0.7 eV, and the standard errors leave that out.", "A stack has a gap if r²SCAN gives it over 0.3 eV at its one k-point. The others are averaged in, and the mean is unsound if they are the majority.", "By our own rule, a cell is partly crystallised if its cations' strongest Bragg peak is over half a perfect crystal's. Glassy ones have 0.15 to 0.4 of it, and some lie between.", "The hybrid's gaps of these glasses can miss those of real films by about 2 eV either way. Silica's is 9.9 eV against a measured 8.9 (Afanas'ev and Stesmans, 2000)."], "percent_of_stacks_with_a_gap": 100.0, "channel_gap_ev": 0.405, "values": {"electron_barrier_ev": 1.904, "hole_barrier_ev": 3.216, "insulator_gap_ev": 5.525, "density_g_cm3": 6.106, "optical_permittivity": 4.51}, "standard_errors_of_sampling": {"electron_barrier_ev": 0.101, "hole_barrier_ev": 0.085, "insulator_gap_ev": 0.081, "density_g_cm3": 0.049, "optical_permittivity": 0.043}, "standard_deviation_between_stacks_ev": 0.231, "with_the_glass_edges_from": {"r2scan": {"electron_barrier_ev": 1.43, "hole_barrier_ev": 2.41}, "hse06": {"electron_barrier_ev": 1.809, "hole_barrier_ev": 3.126}, "dielectric_dependent_pbe0_at_rest": {"electron_barrier_ev": 2.076, "hole_barrier_ev": 3.342}}, "partly_crystallised_but_counted_with_the_rest": {"stacks": "0 of 10", "cells_of_the_glass": "0 of 6"}, "definitions": "The barrier for holes is the channel's valence edge less the insulator's, and that for electrons is the insulator's conduction edge less the channel's. By our own rule, the glass's valence edge passes over one filled level for every 20 anions, which in oxides usually puts it 0.2 to 0.7 eV under the highest, and with nitrogen can put it further. Its conduction edge passes over up to as many empty levels that are spread over fewer than ten atoms.", "run_times": ["r²SCAN and HSE06 on the channel's crystal in our DFT code (8 atoms): 91 s on 16 vCPUs (AMD EPYC).", "melt, quench and vibrations of the glass with PET-MAD, 6 runs (105 atoms): 776 to 2,480 s each on 4 vCPUs (AMD EPYC, Intel Xeon).", "r²SCAN relaxation of the glass in our DFT code, 6 runs (105 atoms): 126 to 591 s each on 16 vCPUs (AMD EPYC, Intel Xeon).", "levels of the glass in our DFT code, once with HSE06 and twice with dielectric-dependent PBE0, 6 runs (105 atoms): 230 to 538 s each on 16 vCPUs (AMD EPYC, Intel Xeon).", "melt and quench of the insulator on the channel with PET-MAD, 10 runs (235 atoms): 645 to 1,316 s each on 16 vCPUs (AMD EPYC, Intel Xeon).", "r²SCAN relaxation of the stack in our DFT code, 10 runs (235 atoms): 306 to 740 s each on 16 vCPUs (AMD EPYC, Intel Xeon)."]}